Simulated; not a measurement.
{"material": "amorphous SiO₂/largely crystalline HfO₂ with an oxide layer of 75% U and 25% Be", "family": "dipole layers between amorphous silica and largely crystalline hafnia", "design": {"dopant": "Be", "codopant": "U", "share": 75}, "added_cations_1e14_per_cm2": {"Be": 1.81, "U": 5.44}, "method": "Learned potentials made this structure. NEP89 quenched the two films, and PET-MAD relaxed them, and then, with every mass set to 25 u, melted the middle of the stack at 5000 K, held it at 3200 K for 4.5 ps, cooled it to 1400 K in 9 ps and then to 100 K, and relaxed it. r²SCAN at 500 eV (PAW, Γ point, dipole correction) then relaxed it for up to 12 steps, towards 0.12 eV/Å. Atoms tagged 0 stayed where the potentials put them, and those tagged 2 moved as one body. The undoped stacks' and crystalline oxides' values were calculated beforehand in the DFT code, with the same PAW files. A threshold shift is the vacuum step of a blank, which is the same stack with a layer of HfO₂, less this stack's.", "check_against_measurements": "This method missed its check: for six elements, differences between mean shifts were 0.32 V off, where 0.25 was allowed and predicting no change gives 0.44. That supports a large change's direction, and not its size. The other quantities are unchecked. No measured shift was compared for Be. No measured shift was compared for U.", "limits": "There is no silicon channel, gate metal or fixed charge, and the layer was put at the interface by hand. The potentials have no explicit long-range electrostatics. PET-MAD's energies favour large dipoles more than r²SCAN's do, so it probably exaggerates differences between layers. The slab's free faces can set its gap. The melt's height is fixed by an assumed volume for each oxide, which the added thickness mostly repeats.", "note": "This is one small glass. Its step scatters from glass to glass by 0.6 to 1.2 V, depending on the layer, so only the mean of many is a prediction. A state's shares are as the DFT code divides it among the atoms, and another division would give other shares.", "zero_of_the_shifts": "The blank only adds HfO₂ to HfO₂, which should shift nothing, yet its vacuum step lies 0.26 ± 0.05 V from that of the stack with no layer, for an unknown cause. So the zero of these shifts is unsure by about that much, and those from the blank were mostly more negative than the measured ones. This layer's mean shift is negative from the blank and positive from the stack with no layer, so the calculation doesn't show which way it moves a threshold.", "threshold_shift_of_all_cells_V": {"mean": -0.044, "standard_error": 0.062, "cells": 123, "mean_from_the_stack_with_no_layer": 0.228}, "r2SCAN": {"vacuum_step_hafnia_less_silica_eV": -0.003, "slab_gap_eV": 1.54, "highest_filled_state_shares": {"Si": 0.0, "O": 0.95, "Hf": 0.04, "U": 0.0, "Be": 0.0}, "lowest_empty_state_shares": {"Si": 0.0, "O": 0.09, "Hf": 0.0, "U": 0.91, "Be": 0.0}, "threshold_shift_V": -0.393, "largest_force_left_eV_per_angstrom": 0.102, "dopants": {"Be": {"effective_coordination_number": 3.45, "oxygen_bond_angstrom": 1.593, "share_of_its_oxygens_on_Si": 0.57, "share_of_its_oxygens_on_Hf": 0.71}, "U": {"effective_coordination_number": 4.47, "oxygen_bond_angstrom": 2.009, "share_of_its_oxygens_on_Si": 0.23, "share_of_its_oxygens_on_Hf": 0.42}}, "Si_O_Si_bridges": 40, "oxygens_on_one_Si": 17, "O_O_bonds": 0}, "structure_from_the_learned_potentials": {"cell_angstrom": [10.5, 10.5, 31.0], "elements": "Si O O Si Si Si Si O O Si Si O Si O O O O O O Si O O Si O O O O Si O Si O Si O O O O O O Si O O O Si O Si O Si Si O Si O Si Si O O Si O O O O O O O Si O Si O O O O O O O O O O Hf O O O O O O Hf Hf O Hf Hf Hf Hf O Hf O O Hf Hf Hf O O O O O O Hf Hf O O O O O O O Hf O O Hf O O O O O Hf O Hf O O O O O O O Hf O Hf O Hf Hf O O O Hf O Hf Hf O O O O O O O U O U O O O O O U O U U O O Be O O U O Be O", "tags": "1110011111001010100011011001101010001010101110000111001010011011011101011112112112111111121112112111212211211121221112212111221212211211211122111111111111111111111111111111", "positions_angstrom": [[2.115, 1.736, 11.576], [3.834, 4.403, 10.682], [2.439, 5.782, 12.726], [3.596, 3.694, 6.724], [5.059, 10.08, 8.544], [7.084, 6.844, 11.175], [1.413, 4.511, 12.885], [0.558, 1.348, 11.464], [1.571, 9.536, 18.943], [10.013, 8.702, 13.401], [6.963, 6.134, 8.312], [6.933, 4.547, 8.602], [9.797, 0.403, 11.181], [4.485, 0.013, 5.334], [6.869, 3.112, 18.439], [4.47, 0.942, 7.848], [1.375, 8.163, 16.543], [0.477, 1.61, 7.991], [4.698, 9.013, 7.396], [1.615, 8.083, 7.183], [2.682, 5.28, 16.568], [10.237, 5.942, 9.453], [4.222, 6.594, 6.677], [8.828, 3.909, 10.322], [8.577, 6.278, 11.461], [10.227, 4.294, 7.333], [6.672, 10.283, 8.711], [2.143, 7.36, 12.878], [2.832, 0.341, 12.032], [5.058, 1.201, 6.331], [2.51, 7.83, 14.414], [3.952, 9.093, 5.932], [9.979, 10.256, 9.748], [4.401, 7.62, 5.396], [2.312, 8.982, 5.974], [0.42, 6.954, 7.111], [5.043, 4.192, 16.153], [8.428, 6.353, 7.609], [3.047, 3.542, 9.565], [5.656, 6.439, 7.419], [9.509, 9.728, 12.26], [4.059, 3.789, 8.272], [5.28, 4.272, 11.424], [2.92, 2.041, 10.187], [7.505, 3.388, 9.572], [4.502, 2.638, 5.88], [7.608, 0.792, 7.812], [0.862, 3.185, 7.808], [8.03, 2.126, 8.683], [3.738, 9.554, 11.522], [8.775, 7.937, 14.1], [9.622, 5.242, 10.784], [9.959, 5.845, 7.85], [2.048, 3.235, 6.708], [3.78, 9.044, 17.551], [10.395, 0.1, 8.245], [6.947, 7.153, 9.58], [1.39, 3.783, 9.235], [3.802, 5.15, 6.076], [4.375, 9.734, 10.017], [5.142, 3.901, 12.989], [8.996, 0.065, 7.383], [0.903, 4.532, 14.417], [3.674, 4.034, 16.98], [0.916, 9.347, 7.984], [0.824, 8.205, 18.095], [6.291, 3.193, 10.663], [6.798, 8.032, 12.205], [6.688, 1.162, 6.496], [0.208, 4.791, 11.856], [2.917, 7.122, 7.592], [5.96, 5.716, 11.404], [3.686, 10.465, 21.62], [9.846, 2.357, 20.306], [0.547, 7.654, 12.747], [6.826, 0.286, 25.666], [0.991, 3.773, 16.218], [4.56, 8.187, 19.805], [8.756, 6.063, 24.026], [9.131, 7.456, 21.822], [5.831, 5.08, 20.054], [10.02, 4.022, 23.285], [6.485, 10.106, 19.07], [2.912, 0.471, 17.42], [3.31, 7.395, 16.438], [2.518, 10.26, 15.502], [1.685, 5.294, 19.647], [5.16, 6.803, 21.1], [0.317, 2.388, 22.141], [5.354, 5.863, 24.536], [6.591, 8.435, 21.69], [5.677, 2.327, 22.75], [0.974, 1.153, 17.724], [3.667, 9.454, 24.494], [9.143, 3.2, 18.572], [10.449, 5.968, 22.761], [7.693, 7.641, 23.32], [4.323, 2.855, 21.317], [6.824, 10.103, 14.237], [7.292, 8.368, 16.722], [6.738, 4.864, 25.51], [5.806, 1.213, 12.374], [0.458, 7.564, 23.79], [5.586, 9.905, 24.476], [5.739, 8.581, 18.073], [7.445, 5.129, 16.602], [7.5, 2.729, 23.576], [6.242, 6.143, 22.734], [6.552, 1.757, 20.883], [1.173, 8.302, 21.317], [2.078, 2.526, 23.411], [8.426, 4.981, 19.312], [2.83, 0.598, 23.238], [6.152, 7.933, 24.646], [4.977, 6.663, 17.434], [8.946, 6.794, 19.881], [3.725, 7.754, 22.193], [6.472, 0.318, 22.859], [4.712, 4.15, 23.513], [10.145, 7.099, 18.431], [3.6, 6.594, 25.038], [3.004, 4.148, 22.356], [0.883, 1.932, 15.21], [10.403, 0.419, 19.419], [8.635, 9.32, 23.937], [9.979, 0.854, 23.381], [3.901, 1.058, 19.027], [8.991, 2.45, 25.615], [2.105, 3.09, 12.471], [1.927, 5.689, 23.004], [4.547, 1.34, 24.062], [2.844, 9.018, 20.577], [9.573, 3.116, 16.539], [8.268, 0.978, 24.497], [2.081, 7.092, 18.653], [10.364, 9.366, 22.555], [8.393, 4.105, 24.711], [8.979, 1.245, 18.248], [0.996, 0.562, 21.291], [9.076, 9.956, 20.758], [2.55, 7.721, 23.794], [1.545, 9.653, 23.542], [5.16, 2.416, 19.544], [7.1, 10.24, 20.911], [9.117, 1.489, 13.939], [8.45, 10.455, 16.116], [0.618, 4.209, 18.265], [0.082, 5.732, 20.714], [2.845, 8.193, 11.653], [6.232, 6.255, 14.392], [2.749, 2.752, 16.688], [6.444, 5.189, 18.224], [6.54, 2.192, 14.849], [4.433, 0.28, 14.511], [7.798, 3.812, 13.345], [4.722, 0.761, 16.409], [4.679, 9.438, 12.84], [7.036, 7.23, 19.207], [3.786, 1.924, 14.151], [6.453, 4.182, 14.635], [0.237, 9.572, 14.569], [6.723, 8.175, 14.368], [7.475, 1.484, 13.017], [4.876, 8.518, 15.326], [8.438, 1.258, 11.19], [1.581, 9.034, 15.162], [3.415, 5.535, 20.799], [1.587, 3.612, 21.004], [10.004, 0.943, 15.967], [4.144, 3.983, 18.519], [8.555, 9.189, 17.067], [9.938, 9.363, 17.833]]}, "structure_after_r2SCAN": {"cell_angstrom": [10.5, 10.5, 31.0], "elements": "Si O O Si Si Si Si O O Si Si O Si O O O O O O Si O O Si O O O O Si O Si O Si O O O O O O Si O O O Si O Si O Si Si O Si O Si Si O O Si O O O O O O O Si O Si O O O O O O O O O O Hf O O O O O O Hf Hf O Hf Hf Hf Hf O Hf O O Hf Hf Hf O O O O O O Hf Hf O O O O O O O Hf O O Hf O O O O O Hf O Hf O O O O O O O Hf O Hf O Hf Hf O O O Hf O Hf Hf O O O O O O O U O U O O O O O U O U U O O Be O O U O Be O", "tags": "1110011111001010100011011001101010001010101110000111001010011011011101011112112112111111121112112111212211211121221112212111221212211211211122111111111111111111111111111111", "positions_angstrom": [[2.218, 1.733, 11.6], [3.855, 4.394, 10.683], [2.478, 5.798, 12.659], [3.596, 3.694, 6.724], [5.059, 10.08, 8.544], [7.132, 6.848, 11.151], [1.461, 4.528, 12.867], [0.718, 1.183, 11.508], [1.685, 9.529, 18.942], [10.071, 8.708, 13.444], [6.963, 6.134, 8.312], [6.933, 4.547, 8.602], [9.878, 0.368, 11.201], [4.485, 0.013, 5.334], [7.06, 3.106, 18.425], [4.47, 0.942, 7.848], [1.53, 8.184, 16.551], [0.477, 1.61, 7.991], [4.698, 9.013, 7.396], [1.615, 8.083, 7.183], [2.809, 5.271, 16.608], [10.265, 5.947, 9.45], [4.222, 6.594, 6.677], [8.866, 3.905, 10.285], [8.602, 6.244, 11.458], [10.227, 4.294, 7.333], [6.672, 10.283, 8.711], [2.177, 7.368, 12.88], [3.088, 0.436, 12.138], [5.058, 1.201, 6.331], [2.59, 7.801, 14.402], [3.952, 9.093, 5.932], [9.991, 10.248, 9.751], [4.401, 7.62, 5.396], [2.312, 8.982, 5.974], [0.42, 6.954, 7.111], [5.121, 4.207, 16.048], [8.428, 6.353, 7.609], [3.053, 3.543, 9.565], [5.656, 6.439, 7.419], [9.536, 9.723, 12.296], [4.059, 3.789, 8.272], [5.312, 4.296, 11.411], [2.954, 2.033, 10.18], [7.522, 3.393, 9.567], [4.502, 2.638, 5.88], [7.608, 0.792, 7.812], [0.862, 3.185, 7.808], [8.03, 2.126, 8.683], [3.84, 9.548, 11.559], [8.808, 7.998, 14.162], [9.656, 5.228, 10.774], [9.959, 5.845, 7.85], [2.048, 3.235, 6.708], [3.941, 9.053, 17.544], [10.395, 0.1, 8.245], [6.977, 7.171, 9.565], [1.39, 3.783, 9.235], [3.802, 5.15, 6.076], [4.405, 9.74, 10.032], [5.2, 3.964, 12.99], [8.996, 0.065, 7.383], [1.005, 4.559, 14.415], [3.819, 4.028, 16.978], [0.916, 9.347, 7.984], [0.963, 8.21, 18.094], [6.317, 3.206, 10.665], [6.92, 8.058, 12.179], [6.688, 1.162, 6.496], [0.236, 4.77, 11.852], [2.917, 7.122, 7.592], [5.972, 5.752, 11.366], [3.752, 10.371, 21.584], [9.935, 2.306, 20.285], [0.572, 7.634, 12.777], [6.931, 0.204, 25.656], [1.128, 3.773, 16.212], [4.722, 8.104, 19.796], [8.861, 5.98, 24.016], [9.249, 7.392, 21.834], [6.02, 5.044, 20.059], [10.125, 3.94, 23.274], [6.605, 10.101, 19.084], [3.095, 0.485, 17.373], [3.441, 7.388, 16.45], [2.683, 10.254, 15.425], [1.783, 5.264, 19.665], [5.249, 6.72, 21.119], [0.414, 2.321, 22.138], [5.459, 5.78, 24.525], [6.723, 8.349, 21.655], [5.78, 2.263, 22.755], [1.125, 1.11, 17.696], [3.772, 9.372, 24.484], [9.282, 3.182, 18.563], [10.55, 5.884, 22.768], [7.798, 7.558, 23.309], [4.449, 2.794, 21.292], [6.812, 10.18, 14.29], [7.393, 8.398, 16.686], [6.843, 4.782, 25.499], [5.904, 1.281, 12.461], [0.563, 7.481, 23.779], [5.691, 9.823, 24.465], [5.884, 8.574, 18.084], [7.549, 5.112, 16.544], [7.605, 2.647, 23.566], [6.343, 6.068, 22.724], [6.704, 1.704, 20.896], [1.26, 8.245, 21.271], [2.183, 2.443, 23.4], [8.591, 4.998, 19.238], [2.935, 0.515, 23.228], [6.257, 7.851, 24.636], [5.116, 6.642, 17.418], [9.101, 6.798, 19.877], [3.817, 7.681, 22.171], [6.576, 0.236, 22.848], [4.817, 4.067, 23.502], [10.308, 7.091, 18.44], [3.705, 6.512, 25.027], [3.106, 4.058, 22.354], [1.045, 1.932, 15.231], [10.528, 0.38, 19.429], [8.74, 9.238, 23.927], [10.084, 0.772, 23.371], [4.08, 1.065, 18.964], [9.096, 2.367, 25.605], [2.142, 3.097, 12.464], [2.032, 5.606, 22.993], [4.652, 1.258, 24.052], [2.959, 8.901, 20.53], [9.717, 3.108, 16.52], [8.373, 0.896, 24.486], [2.232, 7.11, 18.688], [10.469, 9.281, 22.564], [8.497, 4.023, 24.7], [9.157, 1.212, 18.171], [1.086, 0.535, 21.28], [9.192, 9.864, 20.704], [2.655, 7.639, 23.783], [1.65, 9.57, 23.532], [5.353, 2.382, 19.55], [7.226, 10.169, 20.927], [9.284, 1.501, 13.931], [8.585, 10.458, 16.045], [0.744, 4.185, 18.264], [0.179, 5.677, 20.712], [2.836, 8.273, 11.675], [6.316, 6.269, 14.294], [2.883, 2.747, 16.746], [6.591, 5.197, 18.217], [6.667, 2.256, 14.866], [4.493, 0.434, 14.385], [7.888, 3.804, 13.297], [4.855, 0.786, 16.3], [4.798, 9.358, 12.855], [7.211, 7.2, 19.12], [3.811, 2.092, 14.239], [6.556, 4.237, 14.598], [0.362, 9.562, 14.578], [6.738, 8.22, 14.324], [7.627, 1.488, 13.068], [4.976, 8.432, 15.315], [8.568, 1.305, 11.228], [1.723, 9.021, 15.151], [3.535, 5.459, 20.782], [1.686, 3.562, 20.989], [10.159, 0.936, 16.016], [4.407, 3.969, 18.471], [8.683, 9.184, 16.993], [10.052, 9.338, 17.79]]}, "run_times": ["melt and quench of 2 cells with the learned potential PET-MAD, 64 runs (172 atoms): 2,895 to 4,950 s each on 4 vCPUs (AMD EPYC, Intel Xeon).", "r²SCAN relaxation, 128 runs (172 atoms): 465 to 4,455 s each on 16 vCPUs (AMD EPYC, Intel Xeon).", "HSE06 single point, 4 runs (172 atoms): 569 to 924 s each on 16 vCPUs (AMD EPYC)."]}